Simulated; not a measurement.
{"formula": "BiCuCr2O8", "space_group": "I-4m2", "property": "spin–orbit splittings at the band edges", "method": {"name": "r²SCAN with spin–orbit coupling", "program": "dft", "known_error": "In our tests on 11 semiconductors with no atom heavier than tellurium, r²SCAN's split-off energies were typically 5% under the measured ones (in Carrier and Wei, arXiv:cond-mat/0403409), while its gaps are usually too narrow, and its spin splittings have had only one test against measurement (Sakano et al., arXiv:1205.3005)."}, "notes": ["The bands, and so the gap, were made self-consistent with spin–orbit coupling, with no atom moved.", "Coordinates of k are in the reciprocal axes of the conventional cell.", "The remaining notes are on the crystal's structure and ground state.", "r²SCAN binds monovalent Cu in oxides too weakly against divalent Cu and the metal, by about 0.1 eV for each Cu atom in our test against measurement. So it makes Cu₂O unstable against CuO and Cu, though the real one is stable.", "In our tests on oxides, the gap in r²SCAN with a U missed measured ones by 0.5 eV on average, and was about as often too wide as too narrow."], "caution": "Some of these results are doubtful; see the notes after them.", "structure": {"cell": {"a": 7.009, "c": 6.338}, "sites": [["Bi", "2a", 0, 0, 0], ["Cu", "2c", 0, 0.5, 0.25], ["Cr", "2b", 0, 0, 0.5], ["Cr", "2d", 0, 0.5, 0.75], ["O", "8i", 0.1882, 0, 0.6612], ["O", "8i", 0.3158, 0, 0.0917]], "relaxed_in": "r²SCAN+U (U = 1 eV on Cr)", "starting_structure": "a calculated one from the Alexandria database"}, "values": {"r²SCAN_gap_without_the_coupling_eV": 0.5, "r²SCAN_gap_with_the_coupling_eV": 0.41, "valence_top_at": "near k = (0.96, 0, 0)", "conduction_bottom_at": "near k = (0.08, 0.04, 0.54)", "valence_spin_splitting_meV": 5, "valence_spin_splitting_coefficient_α_eV_Å": 0.07, "conduction_spin_splitting_meV": 34}, "ground_state": {"method": "r²SCAN+U", "program": "dft", "energy_above_hull_meV_per_atom": 96, "magnetic_order": "none"}, "notes_on_the_results": {"notes": ["In so narrow a gap the coupling may have inverted the bands, which this calculation doesn't check.", "r²SCAN's gap with the coupling, 0.41 eV, is well under HSE06's with spin–orbit coupling, 1.25, which can make the spin splittings many times too large.", "Without the coupling, neither edge is a threefold level that lies clear of the other bands, so no split-off energy is given.", "Spins at the valence edge: the band's two branches lie 5.3 meV apart. The edge lies 0.037 Å⁻¹ from the zone-boundary point k = (1, 0, 0), where time reversal makes them meet, and 1.3 meV higher than the band there. Near that point they part by 2αk, with a linear coefficient α of 0.07 eV Å across [0 0 1] and next to nothing along it. The spins turn the opposite way to k as k goes round the point, in Dresselhaus's pattern. Their component along any one axis makes up at most 50% of their squared length, with each direction of k weighted by its splitting squared. Rashba's pattern makes up 0% of the spins' squared length, with the same weights.", "Spins at the conduction edge: the band's two branches lie 34 meV apart. The edge is a valley away from the k-points at which time reversal makes them meet, so it has no linear coefficient. Of such points the band comes nearest to the edge at the zone-boundary point k = (0.5, 0, 0.5), 138 meV higher, near which its branches part by 2αk, with α of 0.22 eV Å across [1 0 2] and next to nothing along it."]}, "run_times": {"this_property": ["r²SCAN single point, 2 runs (12 atoms): 12 s (4×4×4 k-mesh) and 20 s (256 k-points) on 4 vCPUs (AMD EPYC).", "r²SCAN single point with band energies, 3 runs (12 atoms, 192 k-points): from 24 s (bands at 96 k-points) to 27 s (bands at 34 k-points) on 4 vCPUs, summing to 75 s.", "r²SCAN+SOC single point with band energies (12 atoms, 5×5×5 k-mesh, with a search for the band edges over many further k-points): 23 s on 16 vCPUs (AMD EPYC).", "Together these used 13 vCPU-minutes."]}}